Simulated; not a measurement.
{"formula": "GdPdSi", "space_group": "Pmmn", "property": "orbital make-up of the electronic states", "method": {"name": "r²SCAN, with Löwdin's projections of the states", "program": "our DFT code", "known_error": "In our tests on 61 crystals, our DFT code and VASP agreed within 0.05 eV on a centre and 1 point on a share nine times in ten, but another choice of orbitals often changes a share by 10 to 60% of itself, and typically moves a centre by 0.1 eV, or by 0.3 for an early metal's d and 0.7 for a metal's p."}, "notes": ["Our DFT code projects the states on free atoms' orbitals, made orthogonal by Löwdin's method, and our own script averages over energy, so counts and shares are approximate.", "A shell's centre is the mean energy of the middle 80% of its filled states, over all its element's atoms, and its marks are the means around their 10% and 90% points. Its count includes its share of the bonds, so a formally empty shell has one too.", "r²SCAN puts Gd's filled 4f states about 3 eV too high, and its empty ones too low.", "Energies are from the Fermi level, and states are counted down to −12 eV, or −17 for Gd 5d and Si 3p. A shell may have gaps between its marks, so its centre is a mean and needn't be a level. Weight in a distant band can pull a mark far out, and the centre too.", "Densities of states are of both spins, and are converged to about 5%, except beside narrow peaks and in dips. Those at the Fermi level are averaged over about 0.1 eV, so beside a steep edge they take in its tail.", "The rest of the states lies in shells that aren't named, such as most elements' outer s, or in no orbital, as between the atoms. Most metals' empty p shells aren't projected on, so their neighbours' counts and shares take in part of that weight.", "The d shell of Gd is wide enough to take in part of the neighbours' states, so its weight in the filled states and at the Fermi level can be too high.", "These states are calculated without spin–orbit coupling, which would split Gd 4f.", "The remaining notes are on the crystal's structure and ground state.", "r²SCAN can choose the wrong magnetic order in a metal."], "caution": "The crystal's structure or ground state is in some doubt; see the notes after the results.", "values": {"filled_shells": {"Gd 5d": {"electrons_per_atom": 2.1, "centre_eV": -2.78, "lower_mark_eV": -7.0, "upper_mark_eV": -0.5}, "Gd 4f": {"electrons_per_atom": 7.1, "centre_eV": -5.27, "lower_mark_eV": -5.4, "upper_mark_eV": -5.0}, "Pd 4d": {"electrons_per_atom": 9.2, "centre_eV": -3.69, "lower_mark_eV": -4.9, "upper_mark_eV": -2.2}, "Si 3p": {"electrons_per_atom": 3.0, "centre_eV": -2.88, "lower_mark_eV": -5.2, "upper_mark_eV": -0.7}}, "states_at_the_fermi_level_per_eV_per_atom": 0.32, "mean_states_per_eV_per_atom_in_ranges_from_the_fermi_level": {"−1.5 to 0 eV": 0.54, "−0.3 to 0 eV": 0.32, "0 to 0.3 eV": 0.3, "0 to 1.5 eV": 0.53}, "shares_at_the_fermi_level_percent": {"Gd 5d": 36, "Si 3p": 34, "Pd 4d": 18, "Gd 4f": 3, "the rest": 9}, "states_at_the_fermi_level_per_eV_per_atom_of_its_element": {"Gd 5d": 0.35, "Gd 4f": 0.03, "Pd 4d": 0.17, "Si 3p": 0.33}}, "structure": {"origin_choice": 2, "cell": {"a": 4.348, "b": 14.148, "c": 7.464}, "sites": [["Gd", "2a", 0.25, 0.25, 0.1991], ["Gd", "2b", 0.25, 0.75, 0.2077], ["Gd", "4e", 0.25, 0.0025, 0.2904], ["Pd", "4e", 0.25, 0.1416, 0.5764], ["Pd", "4e", 0.25, 0.5945, 0.9185], ["Si", "4e", 0.25, 0.1032, 0.9078], ["Si", "4e", 0.25, 0.6588, 0.5901]], "relaxed_in": "r²SCAN", "starting_structure": "a calculated one from the Open Quantum Materials Database"}, "ground_state": {"method": "r²SCAN", "program": "our DFT code", "energy_above_hull_meV_per_atom": 0, "magnetic_order": "antiferromagnetic", "kind_of_order_is_decided_in_this_method": false}, "notes_on_the_results": {"notes": ["Within 1.5 eV of the Fermi level the density of states, per eV and atom and averaged over about 0.1 eV, is highest (0.84) at −1.40 eV. Within 1.5 eV of the Fermi level it is lowest (0.28) at +0.15 eV.", "The remaining notes are on the crystal's structure and ground state.", "The magnetic order is undecided, since the lowest states are too close to rank with confidence."]}, "run_times": {"this_property": ["Our DFT code, r²SCAN single point with density of states (24 atoms, 120 k-points, 675-point k-mesh for the density of states, spin-polarised): 9.8 min on 16 vCPUs (AMD EPYC)."]}}